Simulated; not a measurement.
{"formula": "CoSi", "space_group": "P2_13", "property": "the elastic constants, and the bulk, shear and Young's moduli, in a hybrid", "method": {"name": "small strains in a hybrid, starting from the crystal as relaxed in HSEsol", "program": "dft", "run_in": "HSEsol", "as_run": ["The DFT code strained the relaxed crystal in HSEsol. Its stresses are corrected for a coarse k-mesh by runs of r²SCAN. r²SCAN has next to no gap there, so that correction is rough."], "in_general": "The crystal is strained slightly along each independent direction, in the hybrid that relaxed it and its own magnetic order. Each cell's atoms are relaxed on a coarse k-mesh, and r²SCAN's change of stress on a fine one corrects for that, except in a magnetic or correlated insulator, or where a strain nearly closes r²SCAN's gap. The moduli are Hill's means at 0 K. The DFT code relaxes the crystal and each strained cell's atoms, and gives the stresses. Our own scripts combine them and fit the constants.", "caveats": ["Those differ slightly, which adds to the error of any difference between the runs, and can by itself fail a check."]}, "caution": "Some of these results are doubtful; see the notes after them.", "values": {"bulk_modulus_in_GPa": 271, "shear_modulus_in_GPa": 144, "Young's_modulus_in_GPa": 366}, "structure": {"cell": {"a": 4.333}, "sites": [["Co", "4a", 0.105, 0.105, 0.105], ["Si", "4a", 0.4072, 0.4072, 0.4072]], "relaxed_in": "HSEsol", "starting_structure": "a measured one from the Crystallography Open Database"}, "notes_on_the_results": {"notes": ["The DFT code strained the relaxed crystal in HSEsol. Its stresses are corrected for a coarse k-mesh by runs of r²SCAN. r²SCAN has next to no gap there, so that correction is rough.", "Elastic constants in GPa (atoms relaxed under strains of about 2%): C₁₁ = 457, C₁₂ = 178, C₄₄ = 147.", "A polycrystal, by Hill's mean: bulk modulus 271 GPa, shear modulus 144 GPa, Young's modulus 366 GPa, Poisson's ratio 0.27.", "With 250 k-points on the coarse mesh in place of 128, the bulk and shear moduli are 271 and 144 GPa, and single strains' stiffnesses move by up to 1%.", "Held at the hybrid's lattice and not its own, and with its atoms relaxed, r²SCAN gives a bulk modulus of 289 GPa and a shear modulus of 149 GPa."], "on_the_method": {"caveats": ["With 250 k-points on the coarse mesh in place of 128, the bulk and shear moduli are 271 and 144 GPa, and single strains' stiffnesses move by up to 1%."]}}, "run_times": {"this_calculation": ["r²SCAN relaxation in a fixed cell for the elastic constants, 3 runs (8 atoms, 16×16×16 k-mesh): from 23 s to 3.7 min (both of those: 4 steps) on 16 vCPUs, summing to 6.3 min.", "HSEsol relaxation in a fixed cell for the elastic constants, 2 runs (8 atoms, 128 k-points): 83 s (4 steps) and 3.1 min (5 steps) on 16 vCPUs.", "r²SCAN single point for the elastic constants, 4 runs (8 atoms): from 5 s (128 k-points) to 7 s (250 k-points) on 4 vCPUs (AMD EPYC), summing to 24 s.", "r²SCAN single point for the elastic constants, 2 runs (8 atoms, 16×16×16 k-mesh): 28 to 48 s each on 16 vCPUs.", "HSEsol single point for the elastic constants, 2 runs (8 atoms, 250 k-points): 1.8 to 2.1 min each on 16 vCPUs (Intel Xeon).", "Together these used 4.3 vCPU-hours."]}}